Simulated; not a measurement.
{"formula": "Mg2GaPN4", "space_group": "Pmn2_1", "property": "band gap under pressure", "method": {"name": "r²SCAN, from cells of slightly less and more volume with the shape and atoms relaxed, at 0 K", "program": "dft", "known_error": "In our tests of r²SCAN on nine mostly stiff crystals without moments, the gap's dE/d ln V was on average 1.0 eV from the measured one and its dE/dP 7 meV per GPa, though a soft crystal's error per GPa can be many times that."}, "notes": ["The remaining notes are on the crystal's structure and ground state.", "The gap in r²SCAN is typically 20 to 30% too narrow, by our tests."], "structure": {"cell": {"a": 6.144, "b": 5.633, "c": 5.075}, "sites": [["Mg", "4b", 0.2479, 0.171, 0], ["Ga", "2a", 0, 0.3542, 0.4933], ["P", "2a", 0, 0.6644, 0.9904], ["N", "2a", 0, 0.3924, 0.1112], ["N", "2a", 0, 0.6553, 0.667], ["N", "4b", 0.2226, 0.8126, 0.089]], "relaxed_in": "r²SCAN", "starting_structure": "a calculated one from the Alexandria database"}, "values": {"gap_slope_with_pressure_meV_per_GPa": 43.5, "gap_slope_with_log_volume_eV": -7.44, "least_direct_gap_slope_with_log_volume_eV": -7.44, "hydrostatic_bulk_modulus_GPa": 171}, "ground_state": {"method": "r²SCAN", "program": "dft", "energy_above_hull_meV_per_atom": 34, "band_gap_eV": 3.13, "magnetic_order": "none"}, "notes_on_the_results": {"notes": ["With 2% less and more volume (steps of 0.02 in ln V), and the shape and atoms relaxed, the pressure changes by +3.56 and −3.27 GPa, which is a bulk modulus of 171 GPa. Each 1% of volume changes a by 0.35%, b by 0.32% and c by 0.33%.", "The r²SCAN gap changes by +150 meV when squeezed and by −148 meV when stretched, so dE/d ln V is −7.44 eV and dE/dP is 43.5 meV per GPa.", "The gap stays direct, so the least direct gap has nearly the same slope."]}, "run_times": {"this_property": ["r²SCAN relaxation in a fixed cell, 6 runs (16 atoms, 240 k-points): from 9 s (3 steps) to 25 s (5 steps) on 16 vCPUs (AMD EPYC), summing to 89 s.", "r²SCAN single point with band energies, 3 runs (16 atoms, 54 k-points): from 15 s to 16 s (both of those: bands at 60 k-points) on 4 vCPUs (AMD EPYC), summing to 47 s.", "Together these used 27 vCPU-minutes."]}}